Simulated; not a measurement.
{"series": "Ions by the loss of I from CFIX2, in the gas", "what_changes": "the ligand X", "about": "These values are gathered from the members' own records, and the series may have further members that aren't given here. A pair of members is compared in the methods that have both. The methods disagree on it if two put it in opposite orders, each by more than any stated margin, and it's otherwise too close to tell if one is within that margin. Signs are counted likewise. A percentage is null where the mean size is within the margin. Agreement between methods doesn't show that they're right.", "quantities": [{"quantity": "the threshold at 0 K of dissociative attachment, with the electron on what is lost, in eV", "methods_and_checks": ["A threshold is the least energy that an electron has to bring for the parts at rest, with no barrier or resonance calculated, and a negative one means that the step gives out energy. Single points in PySCF, in a triple-zeta basis with diffuse functions (quadruple zeta for CCSD(T)), on ωB97X-D3(BJ) structures, with a shared spin–orbit shift and, unless the value is vertical, zero-point energy. A member may never have been made. Each ion has the lowest form that any start reached. Other isomers weren't searched for, and may lie lower. Thresholds of attachment aren't checked against measurements."], "members": [{"member": "e⁻ + CH2FI → CH2F + I⁻ (X = H)", "ωB97M-V": -0.72, "PBE0-D3(BJ)": -0.72, "r²SCAN-D4": -0.85, "B2GP-PLYP-D3(BJ)": -0.74, "CCSD(T)": -0.72}, {"member": "e⁻ + CFCl2I → CFCl2 + I⁻ (X = Cl)", "ωB97M-V": -1.11, "PBE0-D3(BJ)": -1.19, "r²SCAN-D4": -1.31, "B2GP-PLYP-D3(BJ)": -1.1, "CCSD(T)": -1.08}, {"member": "e⁻ + CFBr2I → CFBr2 + I⁻ (X = Br)", "ωB97M-V": -1.1, "PBE0-D3(BJ)": -1.18, "r²SCAN-D4": -1.31, "B2GP-PLYP-D3(BJ)": -1.07, "CCSD(T)": -1.09}], "agreement": {"margin": 0.05, "all methods": {"on_each_member's_sign": {"agree": 3, "disagree": 0}, "on_each_pair's_order": {"agree": 2, "disagree": 0, "too_close_to_tell": 1}}, "PBE0-D3(BJ) against ωB97M-V": {"on_each_member's_sign": {"agree": 3, "disagree": 0}, "on_each_pair's_order": {"agree": 2, "disagree": 0, "too_close_to_tell": 1}, "mean_difference": -0.0533, "mean_absolute_difference_as_percent_of_the_mean_size": 5.5, "mean_absolute_difference_in_changes_between_members_as_percent_of_their_mean_size": 20.5}, "r²SCAN-D4 against ωB97M-V": {"on_each_member's_sign": {"agree": 3, "disagree": 0}, "on_each_pair's_order": {"agree": 2, "disagree": 0, "too_close_to_tell": 1}, "mean_difference": -0.18, "mean_absolute_difference_as_percent_of_the_mean_size": 18.4, "mean_absolute_difference_in_changes_between_members_as_percent_of_their_mean_size": 20.5}, "B2GP-PLYP-D3(BJ) against ωB97M-V": {"on_each_member's_sign": {"agree": 3, "disagree": 0}, "on_each_pair's_order": {"agree": 2, "disagree": 0, "too_close_to_tell": 1}, "mean_difference": 0.00667, "mean_absolute_difference_as_percent_of_the_mean_size": 2.0, "mean_absolute_difference_in_changes_between_members_as_percent_of_their_mean_size": 12.8}, "CCSD(T) against ωB97M-V": {"on_each_member's_sign": {"agree": 3, "disagree": 0}, "on_each_pair's_order": {"agree": 2, "disagree": 0, "too_close_to_tell": 1}, "mean_difference": 0.0133, "mean_absolute_difference_as_percent_of_the_mean_size": 1.4, "mean_absolute_difference_in_changes_between_members_as_percent_of_their_mean_size": 7.7}}}, {"quantity": "the threshold at 0 K of dissociative ionisation, in eV", "methods_and_checks": ["A threshold is the least energy that an electron has to bring for the parts at rest, with no barrier or resonance calculated, and a negative one means that the step gives out energy. Single points in PySCF, in a triple-zeta basis with diffuse functions (quadruple zeta for CCSD(T)), on ωB97X-D3(BJ) structures, with a shared spin–orbit shift and, unless the value is vertical, zero-point energy. A member may never have been made. Each ion has the lowest form that any start reached. Other isomers weren't searched for, and may lie lower. The check that follows covers only the members that are marked as within it. On 16 measured thresholds of dissociative ionisation (of halomethanes, three hydrides and three carbonyls), ωB97M-V is off by a mean of 0.25 eV (2.1%), which passes the limit of 3% that was set beforehand, as do its trends."], "members": [{"member": "e⁻ + CH2FI → CH2F⁺ + I + 2 e⁻ (X = H)", "note": "It's within the check.", "ωB97M-V": 11.15, "PBE0-D3(BJ)": 11.41, "r²SCAN-D4": 11.41, "B2GP-PLYP-D3(BJ)": 11.19, "CCSD(T)": 11.21}, {"member": "e⁻ + CFCl2I → CFCl2⁺ + I + 2 e⁻ (X = Cl)", "note": "It's within the check.", "ωB97M-V": 9.91, "PBE0-D3(BJ)": 10.0, "r²SCAN-D4": 9.92, "B2GP-PLYP-D3(BJ)": 9.99, "CCSD(T)": 10.06}, {"member": "e⁻ + CFBr2I → CFBr2⁺ + I + 2 e⁻ (X = Br)", "note": "It's within the check.", "ωB97M-V": 9.75, "PBE0-D3(BJ)": 9.81, "r²SCAN-D4": 9.72, "B2GP-PLYP-D3(BJ)": 9.81, "CCSD(T)": 9.86}], "agreement": {"margin": 0.05, "all methods": {"on_each_member's_sign": {"agree": 3, "disagree": 0}, "on_each_pair's_order": {"agree": 3, "disagree": 0}}, "PBE0-D3(BJ) against ωB97M-V": {"on_each_member's_sign": {"agree": 3, "disagree": 0}, "on_each_pair's_order": {"agree": 3, "disagree": 0}, "mean_difference": 0.137, "mean_absolute_difference_as_percent_of_the_mean_size": 1.3, "mean_absolute_difference_in_changes_between_members_as_percent_of_their_mean_size": 14.3}, "r²SCAN-D4 against ωB97M-V": {"on_each_member's_sign": {"agree": 3, "disagree": 0}, "on_each_pair's_order": {"agree": 3, "disagree": 0}, "mean_difference": 0.08, "mean_absolute_difference_as_percent_of_the_mean_size": 1.0, "mean_absolute_difference_in_changes_between_members_as_percent_of_their_mean_size": 20.7}, "B2GP-PLYP-D3(BJ) against ωB97M-V": {"on_each_member's_sign": {"agree": 3, "disagree": 0}, "on_each_pair's_order": {"agree": 3, "disagree": 0}, "mean_difference": 0.06, "mean_absolute_difference_as_percent_of_the_mean_size": 0.6, "mean_absolute_difference_in_changes_between_members_as_percent_of_their_mean_size": 2.9}, "CCSD(T) against ωB97M-V": {"on_each_member's_sign": {"agree": 3, "disagree": 0}, "on_each_pair's_order": {"agree": 3, "disagree": 0}, "mean_difference": 0.107, "mean_absolute_difference_as_percent_of_the_mean_size": 1.0, "mean_absolute_difference_in_changes_between_members_as_percent_of_their_mean_size": 6.4}}}, {"quantity": "the threshold at 0 K of dissociative attachment, with the electron on what remains, in eV", "methods_and_checks": ["A threshold is the least energy that an electron has to bring for the parts at rest, with no barrier or resonance calculated, and a negative one means that the step gives out energy. Single points in PySCF, in a triple-zeta basis with diffuse functions (quadruple zeta for CCSD(T)), on ωB97X-D3(BJ) structures, with a shared spin–orbit shift and, unless the value is vertical, zero-point energy. A member may never have been made. Each ion has the lowest form that any start reached. Other isomers weren't searched for, and may lie lower. Thresholds of attachment aren't checked against measurements."], "members": [{"member": "e⁻ + CH2FI → CH2F⁻ + I (X = H)", "ωB97M-V": 1.98, "PBE0-D3(BJ)": 2.23, "r²SCAN-D4": 2.16, "B2GP-PLYP-D3(BJ)": 2.08, "CCSD(T)": 2.03}, {"member": "e⁻ + CFCl2I → CFCl2⁻ + I (X = Cl)", "ωB97M-V": -0.25, "PBE0-D3(BJ)": -0.06, "r²SCAN-D4": -0.23, "B2GP-PLYP-D3(BJ)": -0.15, "CCSD(T)": -0.23}, {"member": "e⁻ + CFBr2I → CFBr2⁻ + I (X = Br)", "ωB97M-V": -0.52, "PBE0-D3(BJ)": -0.39, "r²SCAN-D4": -0.59, "B2GP-PLYP-D3(BJ)": -0.41, "CCSD(T)": -0.53}], "agreement": {"margin": 0.05, "all methods": {"on_each_member's_sign": {"agree": 3, "disagree": 0}, "on_each_pair's_order": {"agree": 3, "disagree": 0}}, "PBE0-D3(BJ) against ωB97M-V": {"on_each_member's_sign": {"agree": 3, "disagree": 0}, "on_each_pair's_order": {"agree": 3, "disagree": 0}, "mean_difference": 0.19, "mean_absolute_difference_as_percent_of_the_mean_size": 20.7, "mean_absolute_difference_in_changes_between_members_as_percent_of_their_mean_size": 4.8}, "r²SCAN-D4 against ωB97M-V": {"on_each_member's_sign": {"agree": 3, "disagree": 0}, "on_each_pair's_order": {"agree": 3, "disagree": 0}, "mean_difference": 0.0433, "mean_absolute_difference_as_percent_of_the_mean_size": 9.8, "mean_absolute_difference_in_changes_between_members_as_percent_of_their_mean_size": 10.0}, "B2GP-PLYP-D3(BJ) against ωB97M-V": {"on_each_member's_sign": {"agree": 3, "disagree": 0}, "on_each_pair's_order": {"agree": 3, "disagree": 0}, "mean_difference": 0.103, "mean_absolute_difference_as_percent_of_the_mean_size": 11.3, "mean_absolute_difference_in_changes_between_members_as_percent_of_their_mean_size": 0.4}, "CCSD(T) against ωB97M-V": {"on_each_member's_sign": {"agree": 3, "disagree": 0}, "on_each_pair's_order": {"agree": 3, "disagree": 0}, "mean_difference": 0.02, "mean_absolute_difference_as_percent_of_the_mean_size": 2.9, "mean_absolute_difference_in_changes_between_members_as_percent_of_their_mean_size": 2.4}}}]}